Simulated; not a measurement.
{"formula": "CeB2C", "space_group": "R-3m", "property": "relaxed structure and formation energy", "method": {"name": "r²SCAN", "program": "dft", "known_error": "On alloys and other crystals with few anions or none in our tests, it missed measured formation enthalpies by 0.05 eV per atom and volumes by 1.5% on average."}, "notes": ["A learned potential took the relaxation's first steps, and DFT finished it. No distortion of lower symmetry was looked for, except any that an order of spins or orbitals brings, so the crystal may be unstable against one.", "The hull is built from a list of measured and predicted phases of these elements, in the same method. Most of those were relaxed by a learned potential and then loosely by DFT, which in a few left the potential's cell as it was.", "The states at the Fermi level are averaged over about 0.1 eV.", "A label such as Ce1 counts that element's sites, in the structure's order.", "The formation energy is relative to fcc Ce, α-rhombohedral B and graphite.", "r²SCAN leaves the 4f electron of trivalent Ce at the Fermi level, which can make an insulator a metal. A partly filled 4f shell has several states in r²SCAN, and a calculation can end in one that is up to 0.1 eV per atom above the lowest.", "r²SCAN can give a metal moments that are too large, or that the real one lacks, and can choose the wrong order.", "The moment on Ce is the spin alone, without the orbital moment, which opposes the spin and is usually larger."], "structure": {"cell": {"a": 6.617, "c": 11.304}, "sites": [["Ce", "3a", 0, 0, 0], ["Ce", "6c", 0, 0, 0.3126], ["B", "18g", 0.2754, 0, 0.5], ["C", "9d", 0.5, 0, 0.5]], "relaxed_in": "r²SCAN", "before_relaxation": {"source": "a measured one from the Crystallography Open Database", "space_group": "R-3m", "cell": {"a": 6.614, "c": 11.259}, "sites": [["Ce", "3a", 0, 0, 0], ["Ce", "6c", 0, 0, 0.3156], ["B", "18g", 0.2762, 0, 0.5], ["C", "9d", 0.5, 0, 0.5]]}}, "values": {"formation_energy_eV_per_atom": -0.6, "energy_above_hull_meV_per_atom": 0, "cohesive_energy_eV_per_atom": 6.59, "band_gap_eV": 0.0, "states_at_fermi_level_per_eV_per_atom": 0.54, "unenhanced_sommerfeld_coefficient_mJ_per_K2_per_mol_of_atoms": 1.26, "density_g_per_cm3": 6.06, "volume_Å3_per_atom": 11.91, "magnetic_order": "antiferromagnetic", "kind_of_order_is_decided_in_this_method": true, "net_moment_μB_per_formula_unit": 0.0, "dimensions_of_bonding": 3, "is_polar": false, "nearest_neighbours_Å": {"B–C": 1.49, "Ce–C": 2.52}, "neighbours": {"Ce1": "6 C at 2.68 Å, 12 B at 3.07 Å and 8 Ce (2 at 3.53 and 6 at 3.83 Å)", "Ce2": "3 C at 2.52 Å, 12 B (6 at 2.79 and 6 at 2.93 Å) and 7 Ce (1 at 3.53, 3 at 3.83 and 3 at 3.85 Å)", "B": "1 C at 1.49 Å, 2 B at 1.82 Å and 6 Ce (2 at 2.79, 2 at 2.93 and 2 at 3.07 Å)", "C": "2 B at 1.49 Å (180° apart) and 4 Ce (2 at 2.52 and 2 at 2.68 Å)"}, "lowest_mixture_of_other_formulas": [{"formula": "CeB4", "space_group": "P4/mbm", "share_of_atoms": 0.375, "formation_energy_eV_per_atom": -0.666, "structure_is_from": "the Materials Project"}, {"formula": "CeB2C2", "space_group": "P4/mbm", "share_of_atoms": 0.375, "formation_energy_eV_per_atom": -0.517, "structure_is_from": "the Materials Project"}, {"formula": "Ce2BC2", "space_group": "I4/mmm", "share_of_atoms": 0.25, "formation_energy_eV_per_atom": -0.509, "structure_is_from": "Alexandria"}], "energy_above_that_mixture_meV_per_atom": -29}, "measured": ["Measured at an unlisted temperature: a = 6.614 Å and c = 11.259 Å (Bauer et al., Journal of the Less-Common Metals 157, 109, 1990; COD 1534870). The relaxed volume is 0.5% larger. In the measured cell, the relaxed fractional coordinates put every atom within 0.04 Å of its measured place.", "Measured: volume 11.85 Å³/atom (diffraction)."], "notes_on_the_results": {"notes": ["Through its 6 C, Ce1 shares faces with 2 Ce, and corners with 12 Ce (Ce–C–Ce 95 to 180°). Through its 3 C, Ce2 shares a face with 1 Ce, and corners with 6 Ce (Ce–C–Ce 95 to 180°). That count leaves out B.", "Learned potentials relaxed some other structures of this formula and put them higher, and DFT didn't calculate them, so one may still be lower. The nearest are in space groups Pbam and P4_2/mbc, and are estimated to lie about 50 and 50 meV per atom higher.", "The relaxed crystal is itself among the listed phases, one from the Materials Project, and the Materials Project or the COD lists a sample in its space group."]}, "run_times": {"relaxation_and_ground_state": ["r²SCAN single point, 3 runs (12 atoms): from 14 s (256 k-points, light settings) to 44 s (256 k-points, spin-polarised, light settings) on 4 vCPUs (AMD EPYC), summing to 87 s.", "r²SCAN single point, 6 runs (spin-polarised): from 29 s (24 atoms, 320 k-points) to 2.1 min (24 atoms, 128 k-points, light settings) on 16 vCPUs (AMD EPYC), summing to 4.9 min.", "r²SCAN relaxation (12 atoms, 7×7×7 k-mesh, spin-polarised, 7 steps): 68 s on 16 vCPUs (AMD EPYC).", "r²SCAN single point with band energies (24 atoms, 320 k-points, bands at 90 k-points, spin-polarised): 46 s on 16 vCPUs (AMD EPYC).", "Together these used 1.9 vCPU-hours."]}}